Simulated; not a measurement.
{"formula": "HfTi5Ru4", "space_group": "P4/mmm", "property": "relaxed structure and formation energy", "method": {"name": "r²SCAN", "program": "dft", "known_error": "On alloys and other crystals with few anions or none in our tests, it missed measured formation enthalpies by 0.05 eV per atom and volumes by 1.5% on average. Its competing phases and elements may have used any of our builds. Put on one zero, their energies agreed within 0.13 meV per atom in nine of ten, but about one magnetic run in fifty ended in another state."}, "notes": ["A learned potential took the relaxation's first steps, and DFT finished it. No distortion of lower symmetry was looked for, except any that an order of spins or orbitals brings, so the crystal may be unstable against one.", "The values with spin–orbit coupling rest on a further run, with no atom moved. All the others leave it out.", "The hull is built from a list of measured and predicted phases of these elements, in the same method. Most of those were relaxed by a learned potential and then loosely by DFT, which in a few left the potential's cell as it was.", "In our tests the cohesive energies of 22 transition metals missed by 0.4 eV per atom on average, and a compound carries its elements' errors in proportion.", "The states at the Fermi level are averaged over about 0.1 eV.", "A label such as Ti1 counts that element's sites, in the structure's order.", "The formation energy is relative to hcp Hf, ω-Ti (lower in r²SCAN than its usual form) and hcp Ru.", "Our list of phases has no other structure of this formula, so none was compared."], "structure": {"cell": {"a": 3.078, "c": 16.234}, "sites": [["Hf", "1a", 0, 0, 0], ["Ti", "1d", 0.5, 0.5, 0.5], ["Ti", "2h", 0.5, 0.5, 0.1243], ["Ti", "2h", 0.5, 0.5, 0.3114], ["Ru", "2g", 0, 0, 0.2168], ["Ru", "2g", 0, 0, 0.4058]], "relaxed_in": "r²SCAN", "before_relaxation": {"source": "a calculated one from the Alexandria database", "space_group": "P4/mmm", "cell": {"a": 3.087, "c": 16.317}, "sites": [["Hf", "1a", 0, 0, 0], ["Ti", "1d", 0.5, 0.5, 0.5], ["Ti", "2h", 0.5, 0.5, 0.1233], ["Ti", "2h", 0.5, 0.5, 0.3109], ["Ru", "2g", 0, 0, 0.2162], ["Ru", "2g", 0, 0, 0.4056]]}}, "values": {"formation_energy_eV_per_atom": -0.652, "energy_above_hull_meV_per_atom": 37, "cohesive_energy_eV_per_atom": 6.15, "band_gap_eV": 0.0, "states_at_fermi_level_per_eV_per_atom": 0.45, "unenhanced_sommerfeld_coefficient_mJ_per_K2_per_mol_of_atoms": 1.07, "density_g_per_cm3": 8.88, "volume_Å3_per_atom": 15.38, "magnetic_order": "none", "formation_energy_with_spin_orbit_eV_per_atom": -0.653, "band_gap_with_spin_orbit_eV": 0.0, "states_at_fermi_level_with_spin_orbit_per_eV_per_atom": 0.47, "dimensions_of_bonding": 3, "is_polar": false, "nearest_neighbours_Å": {"Ti–Ru": 2.64, "Hf–Ti": 2.97}, "neighbours": {"Hf": "8 Ti at 2.97 Å and 4 Hf at 3.08 Å", "Ti1": "8 Ru at 2.66 Å and 6 Ti (2 at 3.06 and 4 at 3.08 Å)", "Ti2": "4 Ru at 2.64 Å, 4 Hf at 2.97 Å and 5 Ti (1 at 3.04 and 4 at 3.08 Å)", "Ti3": "8 Ru at 2.66 Å and 6 Ti (1 at 3.04, 1 at 3.06 and 4 at 3.08 Å)", "Ru1": "8 Ti (4 at 2.64 and 4 at 2.66 Å) and 5 Ru (1 at 3.07 and 4 at 3.08 Å)", "Ru2": "8 Ti at 2.66 Å and 6 Ru (1 at 3.06, 1 at 3.07 and 4 at 3.08 Å)"}, "shortest_distances_of_other_pairs_Å": {"Hf–Ru": 3.52}, "lowest_mixture_of_other_formulas": [{"formula": "Ti3Ru2", "space_group": "I4/mmm", "share_of_atoms": 0.75, "formation_energy_eV_per_atom": -0.688, "structure_is_from": "our own calculations"}, {"formula": "HfRu", "space_group": "Pm-3m", "share_of_atoms": 0.15, "formation_energy_eV_per_atom": -0.864, "structure_is_from": "the Materials Project"}, {"formula": "HfTi2Ru", "space_group": "Immm", "share_of_atoms": 0.1, "formation_energy_eV_per_atom": -0.432, "structure_is_from": "Alexandria"}], "energy_above_that_mixture_meV_per_atom": 37}, "notes_on_the_results": {"notes": ["No lower state came from starting with parallel or opposed spins."]}, "run_times": {"relaxation_and_ground_state": ["The learned potential PET-MAD, first guess at the structure, which DFT may not use (10 atoms): 14 s on 4 vCPUs (AMD EPYC).", "r²SCAN single point, 7 runs (10 atoms): from 7 s (64 k-points, spin-polarised) to 25 s (256 k-points, spin-polarised, light settings) on 4 vCPUs (AMD EPYC), summing to 1.8 min.", "r²SCAN single point, 4 runs (20 atoms, 128 k-points, spin-polarised, light settings): 12 to 18 s each on 16 vCPUs, summing to 58 s.", "r²SCAN relaxation (10 atoms, 288 k-points, 5 steps): 15 s on 16 vCPUs (AMD EPYC).", "r²SCAN single point with band energies (10 atoms, 324 k-points, bands at 162 k-points): 11 s on 16 vCPUs (Intel Xeon).", "r²SCAN single point with density of states (10 atoms, 162 k-points, 1,296-point k-mesh for the density of states): 19 s on 4 vCPUs (AMD EPYC).", "r²SCAN+SOC single point with density of states (10 atoms, 162 k-points, 1,296-point k-mesh for the density of states): 24 s on 16 vCPUs (AMD EPYC).", "Together these used 38 vCPU-minutes."]}}